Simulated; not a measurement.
{"formula": "Sr3P14", "space_group": "P2_1/c", "property": "Bader charges", "method": {"name": "r²SCAN, with Bader's analysis of the density", "program": "our DFT code", "known_error": "In our tests on over 100 crystals, our DFT code's and VASP's mean charges of an element differed by 0.01 e in the median, and by about 0.3 e at most, in perchlorates, where our DFT code's match a calculation with all the electrons."}, "notes": ["Sites are numbered by element in the order of the structure's list, and are given only where an element's atoms differ by 0.05 e or more.", "A Bader charge is not an oxidation state: in a salt it's usually smaller, and in an alloy it also counts how the atoms share the space.", "Our own script averages the atoms' charges, and gives any maximum of the density on a bond between two like atoms of a non-metal or metalloid to those atoms.", "The remaining notes are on the crystal's structure and ground state.", "The gap in r²SCAN is typically 20 to 30% too narrow, by our tests."], "values": {"mean_charges_e": {"Sr": 1.54, "P": -0.33}, "charges_of_unlike_sites_e": {"P1": -0.14, "P2": -0.55, "P3": -0.25, "P4": -0.31, "P5": -0.14, "P6": -0.41, "P7": -0.51}, "mean_basin_volumes_Å3": {"Sr": 20.5, "P": 24.6}}, "structure": {"cell": {"a": 6.386, "b": 12.804, "c": 11.782, "beta": 122.72}, "sites": [["Sr", "2a", 0, 0, 0], ["Sr", "4e", 0.1954, 0.1578, 0.3872], ["P", "4e", 0.0273, 0.1472, 0.6461], ["P", "4e", 0.2454, 0.2273, 0.1376], ["P", "4e", 0.2526, 0.0021, 0.684], ["P", "4e", 0.2792, 0.0822, 0.859], ["P", "4e", 0.3796, 0.7079, 0.7287], ["P", "4e", 0.3888, 0.6758, 0.5485], ["P", "4e", 0.4266, 0.5516, 0.8186]], "relaxed_in": "r²SCAN", "starting_structure": "a calculated one from the Materials Project"}, "ground_state": {"method": "r²SCAN", "program": "our DFT code", "energy_above_hull_meV_per_atom": 3, "magnetic_order": "none"}, "run_times": {"this_property": ["Our DFT code, r²SCAN single point with Bader charges (34 atoms, 48 k-points): 14 s on 16 vCPUs (AMD EPYC)."]}}